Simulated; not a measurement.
{"formula": "Ca2IrZnN", "space_group": "P4/mmm", "property": "plasma frequency and Fermi velocity", "method": {"name": "r²SCAN", "program": "The DFT code and BoltzTraP2 26.3.1", "known_error": "In our tests on 28 metals, its plasma frequencies missed the measured ones by 13% in the median and were mostly too high, most of all in the magnets Fe and FeSn, at 1.7 and 2.6 times the measured."}, "notes": ["BoltzTraP2 interpolated the bands from 210 irreducible k-points. The sums over the Fermi surface are at 300 K, without spin–orbit coupling. The plasma frequency is Drude's, unscreened. All electrons are taken to have one mean free path λ, which isn't calculated. Correlations that make electrons heavier are left out."], "structure": {"cell": {"a": 4.998, "c": 3.776}, "sites": [["Ca", "2e", 0, 0.5, 0.5], ["Ir", "1a", 0, 0, 0], ["Zn", "1c", 0.5, 0.5, 0], ["N", "1b", 0, 0, 0.5]], "relaxed_in": "r²SCAN", "starting_structure": "a calculated one from the Alexandria database"}, "values": {"plasma_frequency_eV": 4.11, "rms_fermi_velocity_1e5_m_per_s": 7.13, "resistivity_times_mean_free_path_1e-16_ohm_m2": 21.3, "lowest_plasma_frequency_eV": 4.0, "highest_plasma_frequency_eV": 4.17, "resistivity_times_mean_free_path_along_best_axis_1e-16_ohm_m2": 21.0, "resistivity_times_mean_free_path_along_worst_axis_1e-16_ohm_m2": 21.8}, "ground_state": {"method": "r²SCAN", "program": "dft", "energy_above_hull_meV_per_atom": 100, "magnetic_order": "none"}, "notes_on_the_results": {"notes": ["The plasma frequency is 4.17 eV in the ab plane and 4.00 along c, with a root mean square of 4.11. On their own k-mesh, these sums have 0.24 states per eV and atom at the Fermi level.", "The resistivity times λ is 21.0 × 10⁻¹⁶ Ω m² in the ab plane and 21.8 along c, with a harmonic mean of 21.3."]}, "run_times": {"this_property": ["r²SCAN single point with band energies, 3 runs (5 atoms, 448 k-points): from 9 s (bands at 90 k-points) to 14 s (bands at 320 k-points) on 4 vCPUs (AMD EPYC), summing to 32 s.", "BoltzTraP2, band interpolation and Boltzmann transport, 2 runs (5 atoms, 4 bands): 6 s (90 irreducible k-points) and 6 s (210 irreducible k-points) on 4 vCPUs (AMD EPYC).", "Together these used 2.9 vCPU-minutes."]}}